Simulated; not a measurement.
{"formula": "K2Ni2Mo3O12", "space_group": "P2_1/c", "property": "relaxed structure and formation energy", "method": {"name": "r²SCAN+U (U = 2.4 eV on Ni and 2.7 eV on Mo)", "program": "dft", "known_error": "On oxides and halides with a U in our tests, it missed measured formation enthalpies by 0.03 eV per atom and volumes by 1% on average. Its competing phases and elements may have used any of our builds. Put on one zero, their energies agreed within 0.13 meV per atom in nine of ten, but about one magnetic run in fifty ended in another state."}, "notes": ["The hull is built from a list of measured and predicted phases of these elements, in the same method. Most of those were relaxed by a learned potential and then loosely by DFT, which in a few left the potential's cell as it was.", "The energies of the metals with a U, and of O₂, F₂ and Cl₂, each have a shift that is fitted to measured formation enthalpies.", "A label such as K1 counts that element's sites, in the structure's order.", "The formation energy is relative to bcc K, Ni's fitted energy, Mo's fitted energy and O₂'s fitted energy.", "Our list of phases has no other structure of this formula, so none was compared.", "In our tests on oxides of divalent Mn or Ni, the gap in r²SCAN with a U was mostly too narrow, by up to 1.8 eV.", "r²SCAN+U can choose the wrong magnetic order, or give one to a crystal that really has none."], "caution": "Some of these results are doubtful; see the notes after them.", "values": {"formation_energy_eV_per_atom": -1.931, "energy_above_hull_meV_per_atom": 0, "band_gap_eV": 3.38, "gap_is_direct": false, "least_direct_gap_eV": 3.48, "density_g_per_cm3": 3.83, "volume_Å3_per_atom": 15.42, "magnetic_order": "ferrimagnetic", "kind_of_order_is_decided_in_this_method": false, "net_moment_μB_per_formula_unit": 0.0, "dimensions_of_bonding": 3, "is_polar": false, "nearest_neighbours_Å": {"Mo–O": 1.71, "Ni–O": 2.01, "K–O": 2.62}, "neighbours": {"K1": "8 O (6 at 2.62 to 2.96 and 2 at 3.47 to 3.56 Å) [3 more O at 4.06 to 4.17 Å]", "K2": "7 O (6 at 2.68 to 2.92 and 1 at 3.28 Å) [2 more O at 3.74 to 3.76 Å]", "Ni1 and Ni2": "6 O at 2.01 to 2.18 Å [NiO₆ octahedron, angles 81 to 100°]", "Mo1, Mo2 and Mo3": "4 O at 1.71 to 1.83 Å [MoO₄ tetrahedron, angles 104 to 115°]", "O1 and O9": "1 Mo at 1.71 to 1.73 Å and 2 K at 2.65 to 2.92 Å", "O2": "1 Mo at 1.78 Å, 1 Ni at 2.04 Å (Mo–O–Ni 141°) and 2 K at 2.78 and 3.47 Å", "O3, O8, O10 and O11": "1 Mo at 1.77 to 1.78 Å, 1 Ni at 2.01 to 2.07 Å (Mo–O–Ni 119 to 130°) and 1 K at 2.74 to 2.88 Å", "O4, O6 and O12": "1 Mo at 1.81 to 1.83 Å and 2 Ni at 2.02 to 2.18 Å", "O5": "1 Mo at 1.73 Å and 3 K (1 at 2.62, 1 at 3.28 and 1 at 3.56 Å)", "O7": "1 Mo at 1.80 Å, 1 Ni at 2.05 Å (Mo–O–Ni 123°) and 2 K at 2.72 and 2.96 Å"}, "shortest_distances_of_other_pairs_Å": {"Ni–Ni": 3.1, "Ni–Mo": 3.28, "K–Ni": 3.61, "Mo–Mo": 3.7, "K–Mo": 3.7, "K–K": 3.9}, "lowest_mixture_of_other_formulas": [{"formula": "K2NiMo2O8", "space_group": "Cmce", "share_of_atoms": 0.684, "formation_energy_eV_per_atom": -1.999, "structure_is_from": "the Materials Project"}, {"formula": "NiMoO4", "space_group": "P2/c", "share_of_atoms": 0.316, "formation_energy_eV_per_atom": -1.743, "structure_is_from": "the Materials Project"}], "energy_above_that_mixture_meV_per_atom": -12}, "structure": {"cell": {"a": 6.965, "b": 8.956, "c": 19.73, "beta": 107.75}, "sites": [["K", "4e", 0.0062, 0.0154, 0.2739], ["K", "4e", 0.3083, 0.5456, 0.0936], ["Ni", "4e", 0.2221, 0.1525, 0.1353], ["Ni", "4e", 0.4202, 0.5742, 0.5579], ["Mo", "4e", 0.0869, 0.1624, 0.9595], ["Mo", "4e", 0.3053, 0.732, 0.4005], ["Mo", "4e", 0.4531, 0.6568, 0.7296], ["O", "4e", 0.0467, 0.2038, 0.3946], ["O", "4e", 0.0593, 0.6661, 0.3541], ["O", "4e", 0.1233, 0.2352, 0.5392], ["O", "4e", 0.1351, 0.5416, 0.5655], ["O", "4e", 0.288, 0.7074, 0.2405], ["O", "4e", 0.3101, 0.0568, 0.9621], ["O", "4e", 0.3192, 0.1606, 0.6961], ["O", "4e", 0.328, 0.0186, 0.2214], ["O", "4e", 0.3319, 0.5899, 0.8708], ["O", "4e", 0.3384, 0.7481, 0.9931], ["O", "4e", 0.4921, 0.1942, 0.8513], ["O", "4e", 0.4919, 0.12, 0.1122]], "relaxed_in": "r²SCAN+U (U = 2.4 eV on Ni and 2.7 eV on Mo)", "before_relaxation": {"source": "a calculated one from the Materials Project", "space_group": "P2_1/c", "cell": {"a": 7.059, "b": 9.103, "c": 20.123, "beta": 108.06}, "sites": [["K", "4e", 0.0028, 0.0107, 0.2726], ["K", "4e", 0.3122, 0.5444, 0.0937], ["Ni", "4e", 0.2236, 0.1517, 0.1354], ["Ni", "4e", 0.4214, 0.5741, 0.5583], ["Mo", "4e", 0.0877, 0.1625, 0.9601], ["Mo", "4e", 0.3041, 0.731, 0.4018], ["Mo", "4e", 0.4526, 0.6576, 0.7285], ["O", "4e", 0.0503, 0.202, 0.3962], ["O", "4e", 0.0576, 0.665, 0.3545], ["O", "4e", 0.125, 0.2359, 0.5399], ["O", "4e", 0.1368, 0.5431, 0.566], ["O", "4e", 0.2841, 0.7067, 0.237], ["O", "4e", 0.3111, 0.0563, 0.9626], ["O", "4e", 0.3207, 0.1625, 0.696], ["O", "4e", 0.3272, 0.0178, 0.221], ["O", "4e", 0.328, 0.5903, 0.8723], ["O", "4e", 0.339, 0.7484, 0.9942], ["O", "4e", 0.4888, 0.1936, 0.8514], ["O", "4e", 0.4934, 0.12, 0.1122]]}}, "notes_on_the_results": {"notes": ["DFT reaches this structure both by itself and after a learned potential has taken the relaxation's first steps. No distortion of lower symmetry was looked for, except any that an order of spins or orbitals brings, so the crystal may be unstable against one.", "Through its 6 O, Ni1 shares an edge with 1 Ni, and corners with 6 Mo. Through its 6 O, Ni2 shares edges with 2 Ni, and corners with 6 Mo. Through its 4 O, Mo1 shares corners with 5 Ni. Through its 4 O, Mo2 shares corners with 4 Ni. Through its 4 O, Mo3 shares corners with 3 Ni. That count leaves out K.", "The relaxed crystal is itself among the listed phases, one from the Materials Project, and the Materials Project or the COD lists a sample in its space group.", "The magnetic order is undecided, since the lowest states are too close to rank with confidence. Its opposed Ni moments are equal, as in an antiferromagnet, and it counts as ferrimagnetic only because no symmetry relates their sites.", "Occupations of the d shells' natural orbitals, out of 1 for each spin, with U = 2.7 eV on Mo and 2.4 eV on Ni: Ni1, majority 1.00 × 3, 0.99 × 2 and minority 1.00, 0.99 × 2, 0.13, 0.12; Ni2, majority 1.00 × 3, 0.99 × 2 and minority 0.99 × 3, 0.15, 0.13; Mo1, majority 0.41, 0.40 × 3, 0.37 and minority 0.41, 0.40 × 2, 0.39, 0.38; Mo2, 0.41, 0.40 × 2, 0.39, 0.38 in both spins. Other sites are left out.", "The band gap runs from the top of the valence bands at the zone-boundary point k = (0.5, 0, 0) in the spin of the negative moments to the bottom of the conduction bands at Γ in the other. The least direct gap within one spin lies at Γ. Here k is in the reciprocal axes of the conventional cell."]}, "run_times": {"relaxation_and_ground_state": ["The learned potential PET-OMat, first guess at the structure, which DFT may not use (76 atoms): 25 s on 4 vCPUs (Intel Xeon).", "r²SCAN+U single point, 55 runs: from 13 s (76 atoms, 9 k-points, light settings) to 2.2 min (76 atoms, 9 k-points, spin-polarised, light settings) on 16 vCPUs (Intel Xeon), summing to 55 min.", "r²SCAN+U relaxation, 2 runs (76 atoms, spin-polarised, 6 steps): 50 s (9 k-points) and 60 s (8 k-points) on 16 vCPUs (Intel Xeon).", "r²SCAN+U single point with band energies, 2 runs (76 atoms, 40 k-points, spin-polarised): 2.9 min (bands at 29 k-points) and 4.6 min (bands at 37 k-points) on 16 vCPUs (Intel Xeon).", "Together these used 17 vCPU-hours."]}}